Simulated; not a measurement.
{"formula": "Ni9Ga2Ge", "space_group": "P4/mmm", "property": "magnetocrystalline anisotropy and orbital moments", "method": {"name": "r²SCAN with spin–orbit coupling, in the projected form, by second variation, summed by tetrahedra, without the spins' canting", "program": "dft", "known_error": "On 20 ferromagnetic metals in our tests, given their measured structures and orders, it had the measured easy direction for 16 and the anisotropy constant within a factor of two for 10, but another order can reverse its sign. r²SCAN has no unique form for spins that can tilt. On 60 random magnets with small cells, in the DFT code but with smearing, older PAW data and coarser k-meshes, the spin–orbit part in its multicollinear form, which we trust less, differed from the projected form's by a median of 21%, and had the other sign for 6."}, "notes": ["The anisotropy is for 0 K, and includes the dipolar energy. We haven't tested the orbital moments against measurements.", "An element's sites are numbered as they come in the structure."], "caution": "Some of these results are doubtful; see the notes after them.", "values": {"anisotropy_constant_MJ_per_m3": -0.011, "anisotropy_energy_meV_per_magnetic_atom": -0.0011, "easy_plane_at_right_angles_to": "c", "direction_is_clear_of_the_k_point_error": false, "spin_magnetisation_T": 0.21, "orbital_moments_μB": {"spins along c": {"Ni1": 0.007, "Ni2": 0.024, "Ni3": 0.017, "Ni4": 0.019}, "spins along a": {"Ni1": 0.014, "Ni2": 0.022, "Ni3": 0.025, "Ni4": 0.015}}}, "structure": {"cell": {"a": 3.536, "c": 10.618}, "sites": [["Ni", "1a", 0, 0, 0], ["Ni", "2e", 0, 0.5, 0.5], ["Ni", "2g", 0, 0, 0.3325], ["Ni", "4i", 0, 0.5, 0.1658], ["Ga", "2h", 0.5, 0.5, 0.3339], ["Ge", "1c", 0.5, 0.5, 0]], "relaxed_in": "r²SCAN", "starting_structure": "a calculated one from the Alexandria database"}, "ground_state": {"method": "r²SCAN", "program": "dft", "energy_above_hull_meV_per_atom": 0, "magnetic_order": "ferromagnetic"}, "notes_on_the_results": {"notes": ["Spin–orbit coupling is added to the collinear state by second variation. In r²SCAN the spin moments within atomic spheres are Ni1 0.21, Ni2 0.39, Ni3 0.37, Ni4 0.28 μB.", "The spins come out lying in the plane at right angles to c. Along c they cost 0.0011 meV per magnetic atom more, so K = −0.0115 MJ/m³, to within about 0.0360 from the k-points and how they are summed. K is too near its error, so which direction is easier isn't settled.", "In meV per magnetic atom, the energy along a less that along c is made of −0.0004 from spin–orbit coupling in second variation with smearing, −0.0006 from removing the smearing and +0.0000 from the dipolar fields between the atoms (without a sample's shape). Half the change in each element's spin–orbit energy is Ni −0.0009, Ga +0.0002, Ge +0.0004. That splits what two elements cause together equally between them, and would add up to the first part if second order were exact. The shares leave out what removing the smearing adds, so they are at best a rough guide to which element causes the anisotropy.", "Orbital moments are means over a site's atoms, projected on orthogonalised (Löwdin) atomic orbitals, in second variation, and positive where parallel to the atom's spin.", "The anisotropy field 2|K|/M would be 0.140 T, but no field, magnetic hardness or energy product is given as a value, since K's sign isn't settled.", "The dipolar part is summed over the spin density of the run without spin–orbit coupling. It leaves out each atom's field on itself, taking an atom to be all the points that lie nearest to it.", "In its projected form, r²SCAN sees the spin density only along the direction that is being tested, so a tilt of the spins away from that direction has no exchange field. Symmetry lets the spins cant when they lie along some of these directions. The projected form leaves out the energy of that canting, which can exceed the whole anisotropy, and reverse its sign.", "The finest k-mesh has 2,304 points. The directions' energies are summed on it by tetrahedra, which have no smearing but converge more slowly with the k-mesh. The density, the spin and orbital moments and the elements' shares have a Gaussian smearing of 0.1 eV. The PAW data and the cutoff, of 528 eV, are the defaults of the DFT code.", "The remaining notes are on the crystal's structure and ground state.", "DFT often gives a metal weak moments that the real one lacks, so this one's may not be real."]}, "run_times": {"this_property": ["r²SCAN single point (12 atoms, 288 k-points, spin-polarised): 58 s on 4 vCPUs (Intel Xeon).", "NumPy and SciPy, dipolar sum over the spin density: 10 s on 4 vCPUs (Intel Xeon).", "r²SCAN single point with force-theorem magnetic anisotropy, continued from the converged state (12 atoms, 288 k-points, 2,304-point k-mesh for the non-self-consistent bands, spin-polarised): 9.8 min on 4 vCPUs (Intel Xeon).", "Together these used 44 vCPU-minutes."]}}